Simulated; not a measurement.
{"material": "amorphous La₈₁Al₁₉ oxide", "nominal_atomic_percent": {"Al": 7.6, "La": 32.4, "O": 60.0}, "how_its_cells_were_made": "The learned potential PET-MAD-S 1.6 cooled 6 melts of about 100 atoms (starting temperature 3700 to 4200 K) at 80 to 92 K/ps, with its pressure corrected to DFT's, to 45% of their starting temperature, and then to 300 K in a few ps. VASP, in r²SCAN+rVV10 without spin, then relaxed each glass's atoms and volume at 0 K. Springs kept the hot anions from pairing. So fast a quench leaves more disorder than a real glass has, and the composition may really crystallise or unmix.", "cell": "Number 3 of 6. One cell's values scatter about the glass's.", "atoms_in_the_cell": {"Al": 8, "La": 32, "O": 60}, "structure": {"method": "A learned potential's quench, last relaxed in r²SCAN+rVV10 by our DFT code.", "cubic_cell_side_angstrom": 11.734, "positions_angstrom": {"Al": [[7.84, 0.53, 11.63], [4.35, 10.65, 7.92], [10.33, 10.28, 3.82], [8.52, 2.92, 9.97], [0.53, 7.73, 2.9], [8.98, 6.02, 10.88], [8.05, 4.83, 2.01], [0.16, 2.14, 10.5]], "La": [[4.46, 1.03, 5.02], [11.23, 11.19, 0.78], [11.65, 4.86, 1.52], [8.65, 1.63, 2.74], [2.81, 3.88, 10.94], [3.09, 7.38, 8.85], [1.66, 10.6, 3.78], [1.21, 10.51, 8.45], [3.37, 7.56, 0.87], [0.27, 5.22, 8.31], [1.82, 2.22, 2.66], [8.29, 6.29, 7.99], [7.11, 6.88, 4.9], [4.52, 4.87, 3.1], [7.56, 10.42, 5.84], [5.99, 5.49, 10.56], [5.52, 2.36, 1.09], [3.91, 8.25, 5.05], [9.1, 8.06, 1.68], [5.91, 10.19, 2.6], [2.06, 2.25, 7.33], [6.45, 9.19, 10.7], [3.06, 11.21, 11.42], [11.69, 7.86, 10.68], [9.95, 4.74, 4.69], [9.72, 0.18, 8.83], [4.73, 4.63, 7.03], [7.6, 2.31, 6.27], [10.83, 8.38, 6.71], [11.16, 1.26, 5.47], [5.54, 1.43, 9.14], [1.55, 4.99, 4.95]], "O": [[8.29, 4.62, 9.88], [7.34, 2.21, 11.13], [1.83, 0.94, 4.82], [3.19, 0.28, 7.92], [4.78, 10.68, 9.64], [6.78, 0.67, 4.43], [5.74, 11.22, 7.05], [6.11, 8.92, 4.71], [10.2, 2.4, 10.03], [1.69, 11.63, 1.7], [0.83, 7.8, 8.17], [6.77, 0.34, 1.3], [7.79, 4.79, 6.1], [4.7, 7.44, 10.67], [7.71, 11.28, 10.22], [10.27, 9.29, 0.07], [10.26, 6.36, 0.35], [0.15, 3.44, 3.7], [4.57, 3.75, 9.34], [7.76, 5.62, 0.51], [4.34, 9.77, 0.89], [1.94, 9.33, 10.42], [1.05, 7.4, 1.26], [10.72, 9.86, 8.54], [4.93, 6.11, 5.19], [11.28, 9.22, 2.75], [1.77, 8.12, 4.08], [8.69, 9.74, 3.7], [6.76, 3.77, 2.6], [9.5, 3.84, 2.14], [7.83, 7.29, 10.22], [11.3, 10.29, 5.3], [3.27, 3.55, 5.18], [2.51, 5.52, 7.3], [3.45, 9.25, 7.35], [11.42, 6.31, 3.47], [10.24, 6.31, 9.48], [2.28, 4.66, 2.47], [4.58, 4.65, 0.6], [10.58, 6.06, 6.56], [4.13, 2.06, 2.87], [7.14, 8.97, 1.11], [0.24, 0.74, 7.59], [9.39, 0.74, 0.64], [1.18, 3.07, 9.35], [5.89, 6.24, 8.21], [4.47, 7.21, 2.77], [4.03, 1.62, 11.16], [0.45, 0.37, 10.46], [10.62, 0.19, 3.22], [0.75, 2.83, 0.32], [8.39, 6.14, 3.18], [8.41, 8.19, 6.53], [0.32, 3.55, 6.43], [9.09, 0.37, 6.62], [7.86, 2.11, 8.55], [3.91, 10.54, 4.14], [9.32, 2.53, 4.76], [5.3, 2.31, 6.89], [1.8, 5.99, 10.37]]}}, "density": {"method": "The volume that VASP's r²SCAN+rVV10 gave after the learned potential's quench.", "known_error": "It was 4% from the measured density (root mean square) in 45 oxide glasses and dense films.", "g_per_cm3": 5.78}, "thermal_conductivity": {"method": "Calculated by the harmonic theory of Allen and Feldman, in r²SCAN+rVV10 without spin, by our plane-wave PAW DFT code. That relaxed the cell's atoms again at its volume, to 0.003 eV/Å, and found its force constants by perturbation theory, at 500 eV and Γ. They were interpolated to 4×4×4 wavevectors, with the long-ranged forces of the Born charges. A mode's diffusivity sums its couplings to the others by the heat flux, and we gave that sum's delta function a Gaussian's standard deviation of 0.86 meV, which is four spacings of the lower half of the modes. The modes have Bose–Einstein statistics, and the structure is frozen at every temperature. Anharmonicity, the long free paths of sound waves, any electrons' heat and a film's interfaces are left out.", "known_error": "It usually reads low, and it failed its check on films. For about 55 bulk oxide glasses at room temperature, it gave a median 0.8 of the measured value, and 0.65 to 1.1 for eight in ten. About a quarter of those were measured as diffusivities, which we multiplied by our own heat capacities. For 19 oxide and nitride films the median was 0.8 too, but that range was 0.5 to 1.6, and it predicted the changes between one laboratory's films no better than assuming none. In–Zn and In–Ga–Zn oxides read 0.45 to 0.75, and no oxide of Hf or Zr could be checked. Other temperatures are nearly unchecked, and the cold values can be much lower still, as Si₃N₄'s was at 100 K.", "at_300_k_w_per_m_k": 0.729, "along_x_y_and_z_at_300_k_w_per_m_k": [0.792, 0.719, 0.676], "by_temperature_w_per_m_k": {"100 K": 0.423, "150 K": 0.554, "200 K": 0.639, "250 K": 0.693, "300 K": 0.729, "400 K": 0.771, "500 K": 0.793, "600 K": 0.806}}, "dielectric_response": {"method": "Perturbation theory in r²SCAN+rVV10 by our DFT code, on a shifted 2×2×2 mesh, with the ions' part from the harmonic modes at Γ. One soft mode can dominate that part in a cell.", "known_error": "These weren't themselves checked against measurements. In 356 oxide cells both constants were a median 2% above those of a method in VASP, whose static constant erred by about 25% against measured oxides. That one was 1.6 to 1.8 times too high for five of nine films with much La or Zr, and only 0.4 to 0.6 of the four highest measured constants, those of Nb₂O₅, SrTa₂O₆, LaLuO₃ and a bismuth borate.", "electronic_dielectric_constant": 4.02, "static_dielectric_constant": 23.5, "mean_born_charges_e": {"Al": 2.66, "La": 4.02, "O": -2.5}}, "run_times": ["r²SCAN+rVV10 relaxation, perturbation theory with a field and Allen–Feldman sums in our DFT code (100 atoms): 632 s on 16 vCPUs (AMD EPYC)."]}